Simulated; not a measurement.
{"formula": "NbMnPd14", "space_group": "P4/mmm", "property": "magnetic ground state among collinear orders", "method": {"name": "r²SCAN", "program": "dft", "known_error": "On metals of V to Ni other than oxides and halides in our tests, it told rightly whether a magnet has a net moment or is an antiferromagnet in 82 of 96, made strong magnets' net moments 14% too large on average, and gave moments to 13 of 22 that have no magnetic order. Its competing phases and elements may have used any of our builds. Put on one zero, their energies agreed within 0.13 meV per atom in nine of ten, but about one magnetic run in fifty ended in another state."}, "notes": ["The moments are spins alone, and a site's is that within a sphere whose radius is about 0.4 of its atom's shortest bond.", "A label such as Pd1 counts that element's sites, in the structure's order.", "Moments that are too large can reverse the polarisation's sign, as they do in iron.", "In our tests r²SCAN made most magnetic metals' net moments too large, a few by over half. A weak moment can be several times too large, and even a large one may not be real."], "caution": "Some of these results are doubtful; see the notes after them.", "structure": {"cell": {"a": 5.554, "c": 7.785}, "sites": [["Nb", "1a", 0, 0, 0], ["Mn", "1c", 0.5, 0.5, 0], ["Pd", "1b", 0, 0, 0.5], ["Pd", "1d", 0.5, 0.5, 0.5], ["Pd", "2e", 0, 0.5, 0.5], ["Pd", "2f", 0, 0.5, 0], ["Pd", "8r", 0.2486, 0.2486, 0.2443]], "relaxed_in": "r²SCAN", "starting_structure": "a calculated one from the Alexandria database"}, "values": {"magnetic_order": "ferromagnetic", "kind_of_order_is_decided_in_this_method": false, "net_moment_μB_per_formula_unit": 5.09, "magnetisation_T": 0.25, "site_moments_μB": {"Nb": -0.11, "Mn": 4.17, "Pd1": -0.05, "Pd2": 0.09, "Pd3": 0.11, "Pd4": 0.1, "Pd5": 0.08}, "spin_polarisation_at_fermi_level_percent": -22, "list_of_orders": [{"order": "parallel spins", "energy_meV_per_magnetic_atom": 0}, {"order": "spins opposed in none of the Mn–Mn pairs at 5.55 Å and all at 7.79 Å", "energy_meV_per_magnetic_atom": 3.7}, {"order": "spins opposed in 1/4 of the Mn–Mn pairs at 5.55 Å and half at 7.79 Å", "energy_meV_per_magnetic_atom": 8.7}, {"order": "spins opposed in all of the Mn–Mn pairs at 5.55 Å and none at 7.79 Å", "energy_meV_per_magnetic_atom": 13.2}]}, "ground_state": {"method": "r²SCAN", "program": "dft", "energy_above_hull_meV_per_atom": 29}, "notes_on_the_results": {"notes": ["By their coarse meshes of k-points, the list's energies can be several meV off.", "The polarisation is averaged over about 0.1 eV, and is negative since it favours the minority spin.", "The magnetic order is undecided, since the lowest states are too close to rank with confidence. One of them has opposed spins and no net moment, and the values are for another.", "This is the lowest state found from seven collinear starts. The list's distances and energies, per Mn, are from rougher runs with fewer k-points, on the structure relaxed from parallel spins. With the two compared states relaxed and with the full k-points, the best other state lies 2.4 meV per Mn higher. The list leaves out further states, from +18.7 up."]}}